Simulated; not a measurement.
{"material": "amorphous Ge₂₆Te₅₀Se₂₄", "nominal_atomic_percent": {"Ge": 26.0, "Se": 24.0, "Te": 50.0}, "how_its_cells_were_made": "A learned potential (a NEP) cooled 6 melts of about 100 atoms (starting temperature 1200 K) at 0.7 K/ps, under 0.3 GPa, and another, PET-MAD, annealed them. VASP, in r²SCAN+rVV10 without spin, then relaxed each glass's atoms and volume at 0 K. The melts were cooled under a load, which was chosen to bring six trial glasses near their measured densities. So fast a quench leaves more disorder than a real glass has, and the composition may really crystallise or unmix.", "cell": "Number 3 of 6. One cell's values scatter about the glass's.", "atoms_in_the_cell": {"Ge": 26, "Se": 24, "Te": 50}, "structure": {"method": "A learned potential's quench, last relaxed in r²SCAN+rVV10 by our DFT code.", "cubic_cell_side_angstrom": 14.976, "positions_angstrom": {"Ge": [[13.91, 6.8, 8.73], [13.71, 10.66, 7.98], [11.79, 13.02, 6.14], [4.57, 10.44, 0.81], [3.12, 11.39, 6.07], [14.19, 13.87, 3.32], [9.32, 13.67, 8.69], [4.78, 14.75, 2.12], [2.69, 12.62, 3.75], [14.88, 0.57, 10.95], [0.28, 2.36, 3.94], [6.55, 11.39, 1.97], [7.1, 2.03, 2.41], [7.39, 4.28, 10.62], [7.21, 8.78, 8.89], [0.77, 10.86, 1.33], [8.13, 7.92, 12.16], [8.45, 2.02, 5.81], [11.38, 10.87, 13.4], [9.09, 10.45, 14.51], [8.59, 5.82, 7.4], [6.15, 11.6, 8.54], [12.9, 12.55, 9.33], [3.55, 3.72, 2.32], [2.37, 8.25, 7.97], [14.67, 6.76, 14.92]], "Se": [[7.72, 10.39, 7.23], [5.4, 9.85, 9.97], [12.86, 8.95, 9.34], [9.21, 8.53, 10.13], [2.99, 10.36, 2.65], [5.9, 3.74, 8.75], [6.74, 0.6, 6.56], [7.24, 9.92, 13.1], [8.23, 12.39, 0.65], [9.61, 1.01, 9.13], [9.43, 13.25, 6.36], [7.29, 13.22, 9.85], [13.03, 14.3, 7.71], [6.47, 0.57, 0.65], [10.65, 12.19, 10.05], [12.45, 10.76, 5.97], [8.88, 1.08, 3.62], [11.93, 14.08, 4.03], [4.44, 12.88, 7.54], [2.85, 13.98, 1.15], [0.14, 11.68, 3.67], [0.67, 0.14, 4.75], [1.71, 0.5, 9.46], [6.46, 6.79, 7.85]], "Te": [[12.94, 4.89, 0.39], [12.06, 8.63, 1.92], [1.84, 3.66, 5.64], [9.06, 8.42, 1.37], [1.91, 5.49, 14.32], [3.44, 0.54, 13.41], [5.09, 13.31, 12.69], [7.52, 9.47, 3.44], [3.25, 6.18, 9.26], [0.3, 7.63, 6.6], [1.28, 2.69, 1.54], [10.75, 1.81, 7.01], [1.6, 9.74, 10.03], [7.94, 4.5, 5.25], [9.93, 6.7, 13.65], [11.17, 14.44, 0.63], [13.07, 2.28, 9.98], [14.55, 3.3, 7.83], [12.63, 2.67, 3.93], [4.3, 2.41, 11.47], [12.11, 5.81, 6.58], [3.21, 7.79, 13.53], [1.19, 11.77, 7.92], [14.4, 13.0, 11.38], [9.74, 4.7, 9.54], [7.36, 4.48, 1.6], [2.92, 5.62, 4.0], [12.42, 11.2, 0.92], [5.0, 4.25, 0.2], [5.8, 13.03, 3.84], [1.09, 6.9, 10.89], [10.37, 2.51, 12.52], [4.97, 7.86, 0.77], [10.78, 13.56, 13.0], [7.52, 2.28, 12.3], [10.44, 2.23, 0.23], [4.12, 8.97, 6.24], [0.49, 1.71, 13.22], [14.06, 14.7, 0.85], [12.67, 5.39, 3.76], [3.52, 11.22, 13.48], [4.82, 1.92, 3.86], [6.16, 6.29, 11.83], [13.57, 3.82, 12.71], [10.14, 7.7, 6.47], [13.84, 8.33, 12.95], [2.03, 3.03, 9.45], [5.69, 1.24, 9.01], [11.92, 6.68, 11.76], [0.06, 8.25, 2.1]]}}, "density": {"method": "The volume that VASP's r²SCAN+rVV10 gave after the learned potential's quench.", "known_error": "It was about 4% under the measured density in 32 chalcogenide glasses and films.", "g_per_cm3": 5.02}, "thermal_conductivity": {"method": "Calculated by the harmonic theory of Allen and Feldman, in r²SCAN+rVV10 without spin, by our plane-wave PAW DFT code. That relaxed the cell's atoms again at its volume, to 0.003 eV/Å, and found its force constants by perturbation theory, at 300 eV and Γ. They were interpolated to 4×4×4 wavevectors, with the long-ranged forces of the Born charges. A mode's diffusivity sums its couplings to the others by the heat flux, and we gave that sum's delta function a Gaussian's standard deviation of 0.31 meV, which is four spacings of the lower half of the modes. The modes have Bose–Einstein statistics, and the structure is frozen at every temperature. Anharmonicity, the long free paths of sound waves, any electrons' heat and a film's interfaces are left out.", "known_error": "It usually reads low, and it failed its check on changes. For about 35 chalcogenide glasses and films at room temperature, it gave a median of about 0.75 of the measured value, and 0.6 to 1.15 for eight in ten. Most bulk selenides read about 0.7, as did Ge₂Sb₂Te₅, the best-measured film, while one laboratory's films and two Te-rich glasses mostly read high. It followed the changes among bulk Ge–Ga–Se glasses, but among like tellurides it did worse than assuming none. Other temperatures are unchecked, and many such glasses soften or crystallise below 600 K.", "at_300_k_w_per_m_k": 0.133, "along_x_y_and_z_at_300_k_w_per_m_k": [0.143, 0.138, 0.117], "by_temperature_w_per_m_k": {"100 K": 0.124, "150 K": 0.129, "200 K": 0.131, "250 K": 0.132, "300 K": 0.133, "400 K": 0.133, "500 K": 0.133, "600 K": 0.134}}, "dielectric_response": {"method": "Perturbation theory in r²SCAN+rVV10 by our DFT code, on one shifted k-point, with the ions' part from the harmonic modes at Γ. One soft mode can dominate that part in a cell.", "known_error": "These weren't checked against measurements, and defect levels in a quenched cell's gap can inflate them. In 99 chalcogenide cells the electronic constant was a median 6% above that of a method in VASP, and the static one 9%. In this cell, the program warned that the k-points may be too few for this response.", "electronic_dielectric_constant": 13.4, "static_dielectric_constant": 22.9, "mean_born_charges_e": {"Ge": 2.26, "Se": -1.69, "Te": -0.36}}, "run_times": ["r²SCAN+rVV10 relaxation, perturbation theory with a field and Allen–Feldman sums in our DFT code (100 atoms): 2,939 s on 16 vCPUs (AMD EPYC)."]}